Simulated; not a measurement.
{"formula": "Rb2Mg5As4", "space_group": "Cmcm", "property": "point defect", "of": {"defect": "As vacancy", "site": ["As", "8f", 0, 0.2726, 0.0964]}, "method": {"name": "DD-RSH-CAM supercell at one k-point, with the atoms held where r²SCAN+rVV10 left them after a search in PBEsol, and corrected for its size", "program": "VASP 6.6.1, with our DFT code for the band gap and the permittivities, and pydefect 0.10.1 for the correction", "known_error": "Seven anion vacancies' levels were 0.2 eV from measured ones on average."}, "notes": ["Charges from +3 to −3 were calculated, in a supercell of 66 atoms whose images lie 12.2 Å apart. There, at one mean-value k-point, away from Γ, VASP relaxed 20 defect structures with PBEsol, and then, with r²SCAN+rVV10, the best at each charge that the defect held. A relaxation stops, often at its first step in the second functional, once it is predicted to gain under 4 meV more in the first or 8 meV in the second, and that gain is counted. One that runs out of steps may have up to 50 meV left. The size correction (after Kumagai and Oba) uses a static permittivity of 11.1 to 12.8 by axis. Of two sites it is on the one that is lowest at a charge of +3, by 0.05 eV in PBEsol. Its other charges were started only there, and on another site its levels may differ.", "The remaining notes are on the crystal's structure and ground state.", "The gap in r²SCAN+rVV10 is typically 20 to 30% too narrow, by our tests."], "caution": "Some of these results are doubtful; see the notes after them.", "structure": {"cell": {"a": 12.218, "b": 7.332, "c": 12.309}, "sites": [["Rb", "8e", 0.2123, 0, 0], ["Mg", "4c", 0, 0.0061, 0.25], ["Mg", "8f", 0, 0.3588, 0.6093], ["Mg", "8g", 0.1441, 0.3741, 0.25], ["As", "8f", 0, 0.2726, 0.0964], ["As", "8g", 0.1567, 0.7452, 0.25]], "relaxed_in": "r²SCAN+rVV10", "starting_structure": "a guess, made by putting other elements into another crystal's structure, and relaxing or resizing it with learned potentials"}, "values": {"host_band_gap_eV": 2.42, "stable_charges": [3, 2, 1, 0], "transition_levels": [{"charges": "+3/+2", "above_valence_band_eV": 0.22, "below_conduction_band_eV": 2.2}, {"charges": "+2/+1", "above_valence_band_eV": 0.61, "below_conduction_band_eV": 1.81}, {"charges": "+1/0", "above_valence_band_eV": 2.0, "below_conduction_band_eV": 0.42}]}, "ground_state": {"method": "r²SCAN+rVV10", "program": "our DFT code", "energy_above_hull_meV_per_atom": 0, "magnetic_order": "none"}, "notes_on_the_results": {"notes": ["VASP then ran DD-RSH-CAM on six of the defect's structures and on the perfect cell, with the atoms held. Those are the states that were stable in r²SCAN or might become so, and the hybrid hasn't tested any other charge. The valence-band top is the perfect cell's highest level, moved by r²SCAN's step from its k-point to the true top, and the gap of 2.4 eV is DD-RSH-CAM's by our DFT code. DD-RSH-CAM's share of exact exchange falls from 100% at short range to 14% at long range, which is the inverse of the crystal's electronic permittivity, and is half way between at 0.4 Å.", "As the Fermi level rises through the gap, the defect's charge goes from +3 to +2, then +1, then 0. (+3/+2) lies 0.22 eV above the valence-band top and 2.20 eV below the conduction-band bottom. (+2/+1) lies 0.61 eV above the valence-band top and 1.81 eV below the conduction-band bottom. (+1/0) lies 2.00 eV above the valence-band top and 0.42 eV below the conduction-band bottom. No negative state was found to be stable in the gap (though the crossing (0/−1) lies only 0.12 eV inside the conduction band).", "Counting from the valence-band top, the study from r²SCAN+rVV10's energies, in HSE06's gap of 2.1 eV, has (+2/+1) at 0.41 eV; (+1/0) at 1.74 eV. That puts (+2/+1) 1.69 eV and (+1/0) 0.36 eV below HSE06's conduction-band bottom.", "At a charge of +3, its 5 nearest Mg (at first 2.61 to 2.72 Å away) move about 0.4 Å outwards. At a charge of +2, with one unpaired electron and 48% of the atoms' spin on four As and two Mg, its 5 nearest Mg (at first 2.61 to 2.72 Å away) move by 0.1 to 0.3 Å outwards. At a charge of +1, its 5 nearest Mg (at first 2.61 to 2.72 Å away) move by up to 0.2 Å outwards and 0.1 Å inwards. At a charge of 0, with one unpaired electron and 40% of the atoms' spin on two Mg and one As, its 5 nearest Mg (at first 2.61 to 2.72 Å away) move by up to 0.1 Å outwards and 0.1 Å inwards.", "That near the valence-band top, and at so high a charge, (+3/+2) may not lie in the gap at all, given the error of the correction for the cell's size."]}, "run_times": {"this_property": ["Our DFT code, r²SCAN DFPT permittivity and Born charges with their ground state (22 atoms, 32 k-points, further k-points of its own for the field's response): 2.7 min on 16 vCPUs (Intel Xeon).", "Our DFT code, RPA@r²SCAN dielectric matrix at one q-point with its ground state (22 atoms, 3 k-points, 2,300 empty bands, 100 eV screening cutoff): 7.8 min on 16 vCPUs (Intel Xeon).", "Our DFT code, DD-RSH-CAM single point (22 atoms, 24 k-points): 2.8 min on 32 vCPUs (Intel Xeon).", "Our DFT code, DD-RSH-CAM's screened stand-in single point with band energies (22 atoms, 24 k-points, bands at 2 k-points): 3.4 min on 32 vCPUs (Intel Xeon).", "Our DFT code, r²SCAN single point (22 atoms, 16 k-points): 16 s on 4 vCPUs (Intel Xeon).", "Our DFT code, r²SCAN single point (22 atoms, 81 k-points): 9 s on 16 vCPUs (AMD EPYC).", "Our DFT code, r²SCAN single point with band energies, 2 runs (22 atoms, 16 k-points): 6 s (bands at 17 k-points) and 18 s (bands at 43 k-points) on 16 vCPUs.", "Our DFT code, r²SCAN single point with band energies, 2 runs (22 atoms): 28 s (16 k-points, bands at 8 k-points) and 37 s (32 k-points, bands at 4 k-points) on 4 vCPUs (Intel Xeon).", "Our DFT code, HSE06 single point with band energies (22 atoms, 24 k-points, bands at 1 k-point): 1.9 min on 32 vCPUs (Intel Xeon).", "Our DFT code, r²SCAN DFPT Γ-point phonons, permittivity and Born charges with their ground state (22 atoms, 32 k-points, further k-points of its own for the field's response): 2.5 min on 16 vCPUs (AMD EPYC).", "pydefect, finite-size charge corrections, 30 runs: 2 to 3 s each on 4 vCPUs, summing to 66 s.", "Its runs, timed or not, include those on the perfect crystal, and the semilocal search for the defect's structures."]}}